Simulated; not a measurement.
{"formula": "Ti4HgCdN2", "space_group": "P-6m2", "property": "plasma frequency and Fermi velocity", "method": {"name": "r²SCAN", "program": "The DFT code and BoltzTraP2 26.3.1", "known_error": "In our tests on 28 metals, its plasma frequencies missed the measured ones by 13% in the median and were mostly too high, most of all in the magnets Fe and FeSn, at 1.7 and 2.6 times the measured."}, "notes": ["BoltzTraP2 interpolated the bands from 364 irreducible k-points. The sums over the Fermi surface are at 300 K, without spin–orbit coupling. The plasma frequency is Drude's, unscreened. All electrons are taken to have one mean free path λ, which isn't calculated. Correlations that make electrons heavier are left out."], "structure": {"cell": {"a": 3.071, "c": 13.929}, "sites": [["Ti", "2g", 0, 0, 0.3253], ["Ti", "2h", "1/3", "2/3", 0.1697], ["Hg", "1a", 0, 0, 0], ["Cd", "1d", "1/3", "2/3", 0.5], ["N", "2i", "2/3", "1/3", 0.2475]], "relaxed_in": "r²SCAN", "starting_structure": "a calculated one from the Open Quantum Materials Database"}, "values": {"plasma_frequency_eV": 3.88, "rms_fermi_velocity_1e5_m_per_s": 4.2, "resistivity_times_mean_free_path_1e-16_ohm_m2": 14.6, "lowest_plasma_frequency_eV": 3.09, "highest_plasma_frequency_eV": 4.23, "resistivity_times_mean_free_path_along_best_axis_1e-16_ohm_m2": 12.1, "resistivity_times_mean_free_path_along_worst_axis_1e-16_ohm_m2": 24.8}, "ground_state": {"method": "r²SCAN", "program": "dft", "energy_above_hull_meV_per_atom": 0, "magnetic_order": "none"}, "notes_on_the_results": {"notes": ["The plasma frequency is 4.23 eV in the ab plane and 3.09 along c, with a root mean square of 3.88. On their own k-mesh, these sums have 0.47 states per eV and atom at the Fermi level.", "The resistivity times λ is 12.1 × 10⁻¹⁶ Ω m² in the ab plane and 24.8 along c, with a harmonic mean of 14.6."]}, "run_times": {"this_property": ["r²SCAN single point with band energies, 2 runs (8 atoms, 507 k-points): 31 s (bands at 81 k-points) and 41 s (bands at 144 k-points) on 4 vCPUs (Intel Xeon).", "r²SCAN single point with band energies, 3 runs (8 atoms, 507 k-points): from 17 s (bands at 364 k-points) to 20 s (bands at 320 k-points) on 16 vCPUs (Intel Xeon), summing to 54 s.", "BoltzTraP2, band interpolation and Boltzmann transport, 3 runs (8 atoms, 6 bands): from 3 s (81 irreducible k-points) to 4 s (364 irreducible k-points) on 4 vCPUs (AMD EPYC), summing to 10 s.", "Together these used 20 vCPU-minutes."]}}